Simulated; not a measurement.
{"formula": "MgMn2(PO4)2", "space_group": "P-1", "property": "lattice thermal conductivity", "of": {"temperature_K": 300}, "method": {"name": "the phonons' Boltzmann equation with three-phonon, four-phonon and isotope scattering but none by spins, and wave-like tunnelling between branches, on forces from r²SCAN+U", "program": "The DFT code, phono3py 4.13 and FourPhonon 1.3, with our own scripts for the force constants", "known_error": "In our test of r²SCAN near 300 K on 44 crystals that are bonded in three dimensions, it lay typically 13% above single crystals' measured values and 50% above polycrystals', and one in ten was off by a factor of 2. None of those was a metal or a magnet, or held hydrogen."}, "notes": ["The crystal is taken as perfectly ordered, and any mixing of its elements on one kind of site, as in a solid solution, would usually lower the conductivity, and greatly if their masses differ widely.", "The conductivity is a mean over directions, for the perfect lattice as it is at 0 K, whether or not that survives to this temperature.", "The force constants were fitted to the forces in 70 randomly displaced supercells, with Born charges found by perturbation theory with PBEsol+U, on the crystal as relaxed in that, with a U of 3.9 eV on Mn.", "The forces are those of the antiferromagnetic state that was calculated, at 0 K. Heat that the spins carry is left out, and so is their scattering of phonons. That scattering would lower the lattice's part, above all where the spins are disordered. In our test at 300 K, MnF₂, MnO and MnTe, and NiO and Fe₂O₃ with a U, came out at 0.7 to 1.4 times their measured conductivities, but Cr₂O₃ at 3.4 times.", "The strongest bonds set the cubic forces' share, which says little of a loosely held atom.", "The carriers' medians are weighted by the heat that each mode carries, and that of the free path needn't be the product of the other two. These medians follow whichever modes still carry the heat, so more scattering can raise them.", "Branches are counted from the lowest at each wavevector.", "The phonons' mesh has 693 wavevectors, and a listed mode's share of the heat is that of all its equivalent wavevectors together. The modes nearest Γ also stand for the longer waves that the mesh misses, so their shares, and those of the lowest frequencies, depend on the mesh.", "Tunnelling between branches is in the conductivity, and is left out of the shares of the heat and of the medians.", "An element's sites are numbered in the order in which the structure lists them.", "The heat capacity and the diffusivity too are the vibrations' alone.", "Wavevectors q are in the reciprocal axes of the conventional cell.", "The remaining notes are on the crystal's structure and ground state.", "In our tests on oxides of divalent Mn or Ni, the gap in r²SCAN with a U was mostly too narrow, by up to 1.8 eV.", "r²SCAN+U can choose the wrong magnetic order, or give one to a crystal that really has none."], "caution": "The crystal's structure or ground state is in some doubt; see the notes after the results.", "values": {"conductivity_W_per_m_K": 4.4, "conductivity_by_axis_W_per_m_K": {"a": 4.5, "b": 4.6, "c": 3.7}, "principal_conductivities_W_per_m_K": [3.4, 4.3, 5.4], "isotopically_pure_conductivity_W_per_m_K": 4.4, "conductivity_in_100_nm_grains_W_per_m_K": 3.2, "conductivity_by_axis_within_one_100_nm_grain_W_per_m_K": {"a": 3.4, "b": 3.3, "c": 2.8}, "frequency_below_which_heat_is_carried_in_100_nm_grains_cm-1": {"50%": 81, "90%": 221}, "percent_of_heat_by_the_lowest_three_branches_in_100_nm_grains": 73, "lattice_thermal_diffusivity_mm2_per_s": 1.9, "isochoric_heat_capacity_MJ_per_m3_K": 2.31, "heat_carriers": {"median_free_path_nm": 26, "median_speed_km_per_s": 3.4, "median_lifetime_ps": 6.7, "percent_of_heat_capacity_that_carries_half_the_heat": 0.84}, "frequency_below_which_heat_is_carried_cm-1": {"50%": 65, "90%": 183}, "percent_of_heat_by_frequency_cm-1": {"0 to 50": 33, "50 to 100": 40, "100 to 150": 14, "150 to 200": 4, "200 to 250": 3, "250 to 300": 1, "over 300": 4}, "percent_of_heat_by_branch": {"1": 31, "2": 25, "3": 24, "4": 3, "5": 3, "6": 1, "7 to 39": 12}, "modes_that_carry_the_most_heat": [{"branch": 1, "at": "q = (0, 1/9, 0)", "equivalent_wavevectors": 2, "frequency_cm-1": 20, "speed_km_per_s": 3.4, "lifetime_ps": 84, "percent_of_heat": 3.2}, {"branch": 3, "at": "q = (0, 1/9, 0)", "equivalent_wavevectors": 2, "frequency_cm-1": 43, "speed_km_per_s": 6.1, "lifetime_ps": 21, "percent_of_heat": 2.6}, {"branch": 3, "at": "q = (1/11, 0, 0)", "equivalent_wavevectors": 2, "frequency_cm-1": 45, "speed_km_per_s": 6.6, "lifetime_ps": 17, "percent_of_heat": 2.3}, {"branch": 2, "at": "q = (1/11, 1/9, 0)", "equivalent_wavevectors": 2, "frequency_cm-1": 28, "speed_km_per_s": 3.7, "lifetime_ps": 50, "percent_of_heat": 2.2}, {"branch": 3, "at": "q = (0, 0, 1/7)", "equivalent_wavevectors": 2, "frequency_cm-1": 52, "speed_km_per_s": 6.6, "lifetime_ps": 12, "percent_of_heat": 2.1}, {"branch": 1, "at": "q = (0, 0, 1/7)", "equivalent_wavevectors": 2, "frequency_cm-1": 16, "speed_km_per_s": 2.9, "lifetime_ps": 59, "percent_of_heat": 1.9}, {"branch": 1, "at": "q = (1/11, 0, 0)", "equivalent_wavevectors": 2, "frequency_cm-1": 24, "speed_km_per_s": 3.8, "lifetime_ps": 42, "percent_of_heat": 1.9}, {"branch": 3, "at": "q = (1/11, 1/9, 0)", "equivalent_wavevectors": 2, "frequency_cm-1": 51, "speed_km_per_s": 6.2, "lifetime_ps": 12, "percent_of_heat": 1.5}], "heat_capacity_weighted_anharmonic_linewidth_percent_of_frequency": 2.7, "cubic_forces_at_classical_thermal_displacements_percent_of_harmonic": 13, "four_phonon_percent_of_heat_carrying_phonons_scattering": 8, "tunnelling_percent_of_conductivity": 8}, "structure": {"cell": {"a": 4.767, "b": 5.532, "c": 6.329, "alpha": 89.61, "beta": 83.91, "gamma": 71.16}, "sites": [["Mg", "1a", 0, 0, 0], ["Mn", "2i", 0.2734, 0.408, 0.2976], ["P", "2i", 0.3763, 0.2118, 0.7881], ["O", "2i", 0.1938, 0.2685, 0.0097], ["O", "2i", 0.2223, 0.4193, 0.6342], ["O", "2i", 0.3093, 0.7719, 0.1966], ["O", "2i", 0.3638, 0.9474, 0.7254]], "relaxed_in": "r²SCAN+U (U = 1.7 eV on Mn)", "starting_structure": "a calculated one from the Materials Project"}, "ground_state": {"method": "r²SCAN+U", "program": "dft", "energy_above_hull_meV_per_atom": 33, "magnetic_order": "antiferromagnetic"}, "notes_on_the_results": {"notes": ["The direction of the lowest principal value lies 23° from the normal to a and b.", "The conductivity would be 10% higher without four-phonon scattering, and unchanged in the relaxation-time approximation.", "Our own correction for the longest sound waves, which phono3py's mesh samples poorly, gives 14% of the conductivity.", "The grains' walls are taken to scatter every phonon. The conductivity in grains includes 0.34 W/(m K) of tunnelling, which was calculated again with the walls' scattering added to the modes' widths. The values by axis within one grain include tunnelling.", "Tunnelling isn't calculated again for the mean values without four-phonon scattering and with one isotope of each element, but is held at 0.34 W/(m K).", "By the fitted force constants, the lowest optical mode at Γ is 100 cm⁻¹, with 52% of its kinetic energy on Mn, 34% on O (14% on O2) and 15% on P; and the lowest mode of the waves that double the cell, at q = (0, 0, 1/2), is 43 cm⁻¹, moving the atoms mostly along b, with 37% of its kinetic energy on O (11% on O1 and 10% on O3), 37% on Mn and 18% on P. A mode can be low because its atoms are heavy, so these shares needn't show which atom is held most loosely.", "A separate calculation of its harmonic spectrum, by frozen waves, found no imaginary mode at its own wavevectors.", "The remaining notes are on the crystal's structure and ground state.", "Learned potentials relaxed some other structures of this formula and put them higher, and DFT didn't calculate them, so one may still be lower."]}, "run_times": {"this_property": ["Drawing of randomly displaced supercells: 3 s on 4 vCPUs (Intel Xeon).", "r²SCAN+U single point, 74 runs (spin-polarised): from 9 s (130 atoms, 1 k-point) to 2.1 min (130 atoms, 2×2×2 k-mesh) on 16 vCPUs, summing to 43 min.", "PBEsol+U single point (26 atoms, 36 k-points, spin-polarised): 22 s on 4 vCPUs (Intel Xeon Platinum 8259CL).", "PBEsol+U single point (26 atoms, 150 k-points, spin-polarised): 3 s on one H100 GPU.", "PBEsol+U relaxation (26 atoms, 36 k-points, spin-polarised, 6 steps): 72 s on 4 vCPUs (Intel Xeon Platinum 8488C).", "PBEsol+U single point with band energies, 2 runs (26 atoms, 150 k-points, spin-polarised): 24 s (bands at 145 k-points) and 38 s (bands at 22 k-points) on 16 vCPUs.", "PBEsol+U DFPT permittivity and Born charges with their ground state (26 atoms, 36 k-points, further k-points of its own for the field's response, spin-polarised): 6 s on one H100 GPU.", "phono3py and FourPhonon, phonon Boltzmann transport with three-phonon scattering and randomly sampled four-phonon processes, after a fit of force constants to given forces (13 atoms, 693 three-phonon q-points): 12 min on 16 vCPUs (AMD EPYC).", "Together these used 15 vCPU-hours and 9 s of an H100."]}}